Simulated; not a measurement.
{"formula": "K3Np2PuSe6", "space_group": "C2/m", "property": "Mössbauer parameters", "of": {"nucleus": "237Np"}, "method": {"name": "r²SCAN+rVV10", "program": "dft", "known_error": "In our tests its isomer shifts missed 6 measured ones by 6 mm/s on average, of a range of 92."}, "notes": ["The parameters are for atoms at rest. They are calculated with harder PAW data than usual. Velocities are for the γ ray of 59.54 keV. The coupling is eQVzz, for the ground level's tabulated quadrupole moment Q of +3886 mb (Stone, IAEA, INDC(NDS)-0833, 2021).", "The isomer shift is against NpAl₂, from the density at the nucleus by a straight line that is fitted to the measured shifts of 6 sites. So few sites, of which only one is in a metal, make the known error itself unsure. The one of Np(VI) was missed by 16 mm/s when it was left out of the fit. We haven't compared this nucleus's calculated couplings with measured ones.", "Spin–orbit coupling is left out, which can move the gradients at and beside Np and Pu. In our tests it moved some heavy elements' by next to nothing, and Bi's in Bi₂Se₃ by over half.", "The gradients are those of the magnetic state, whose order, uneven filling of the orbitals or slight distortion can give a site a gradient or an asymmetry that the structure's symmetry forbids.", "The remaining notes are on the crystal's structure and ground state.", "A partly filled 5f shell has several states in r²SCAN, and a calculation can end in one that is up to 0.1 eV per atom above the lowest, with another gap and another ranking of the magnetic orders.", "The ground state's moments on neptunium and plutonium are the spins alone, without the orbital moments that spin–orbit coupling brings. The real moments on neptunium and plutonium, and their order, may be quite different, or they may vanish.", "r²SCAN puts the filled 5f levels of neptunium and plutonium too high and the empty ones too low, so the real gap may be much wider than r²SCAN's.", "r²SCAN+rVV10 can choose the wrong magnetic order, or give one to a crystal that really has none."], "values": {"sites": {"Np": {"isomer_shift_mm_per_s": 23, "quadrupole_coupling_mm_per_s": null}}}, "structure": {"cell": {"a": 7.442, "b": 12.918, "c": 7.936, "beta": 108.19}, "sites": [["K", "2a", 0, 0, 0], ["K", "4g", 0, 0.3337, 0], ["Np", "4h", 0, 0.167, 0.5], ["Pu", "2d", 0, 0.5, 0.5], ["Se", "4i", 0.239, 0, 0.712], ["Se", "8j", 0.2367, 0.3332, 0.7116]], "relaxed_in": "r²SCAN+rVV10", "starting_structure": "a calculated one from the Alexandria database"}, "ground_state": {"method": "r²SCAN+rVV10", "program": "dft", "energy_above_hull_meV_per_atom": 0, "magnetic_order": "ferromagnetic"}, "notes_on_the_results": {"notes": ["At Np the calculation gives a quadrupole coupling eQVzz of −14.00 mm/s, from Vzz = −7.15 along a and η = 0.54, with Vzz in 10²¹ V/m².", "No quadrupole coupling is given as a value, since the f shell may be partly filled, and this calculation can't be relied on for which of its orbitals are filled.", "No hyperfine field is given, since at Np it usually comes mostly from the 5f electrons' orbital moment, which needs spin–orbit coupling."]}, "run_times": {"this_property": ["r²SCAN+rVV10 single point with electric field gradients (12 atoms, 288 k-points, spin-polarised, 800 eV cutoff): 26 min on 16 vCPUs (Intel Xeon)."]}}